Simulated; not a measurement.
{"material": "Cr(110) on Ti-ended Ti₃SiC₂(0001) (312 MAX structure)", "family": "metal films on ceramics with which they would react", "design": {"metal": "Cr(110)", "substrate": "Ti3SiC2(0001):Ti"}, "interface": "Cr(110) on Ti-ended Ti₃SiC₂(0001) (312 MAX structure)", "metal_structure": "bcc", "model": "A clean film on a clean face, at 0 K. It is strained to a common cell with at least six of its atoms to a layer, and never to a smaller one or a multiple of that, even where the two lattices match, so it usually meets the face at many different sites. The work of adhesion is the work to part them, or twice the metal's surface energy if that is less. The contact angle follows from it by the Young–Dupré equation.", "method": "r²SCAN+rVV10 with PAW at 450 eV, in our DFT code. The learned potential PET-MAD searched for the face's reconstruction and the film's placing, and DFT relaxed the lowest that it found, with the ceramic's lower half held and the film's outer layers rigid. There is no dipole correction. The metal's surface energy is for the film's own strain, by r²SCAN+rVV10 in our DFT code, with its own PAW datasets and a smooth cutoff centred on 480 eV. The crystal was strained in the plane as the film is, and its planes' spacing was relaxed. A slab of eight such planes, with one cell in the plane and so no room to reconstruct, was relaxed, and counted from that crystal. With no strain that method gives 3.13 J/m², against 3.13 at 450 eV in our DFT code. Each material's crystal, the ceramic's surface energy and an insulator's band edges were calculated once beforehand, and aren't among this design's timed runs. The crystals and edges are from our DFT code, and a surface energy whose method isn't given above is from our DFT code.", "check_against_measurements": {"summary": "This method failed its check. On 45 pairs that would react, changes in the work of adhesion were 1.3 J/m² from those of liquid drops, mostly read at second hand, where 0.45 was allowed and predicting none gives 0.94. Under half of the large changes had the right sign. The drops' works were divided by 0.78, for temperature. A real drop lies on the products of its reaction, while this film lies on the unreacted crystal. The angle was not scored, and the height and any barrier are unchecked.", "properties": {}}, "warnings": ["This face's ending names its highest atoms, or an ionic crystal's highest cation, which needn't make up its whole outer plane.", "This method makes chromium far too magnetic, with 2.4 to 2.8 μB inside test films and a lattice constant of 2.945 Å in our DFT code, and 2.7 μB and 2.950 Å for the crystal in VASP, against a measured 0.62 μB and 2.884 Å (as quoted by Harris-Lee et al. 2021, arXiv:2103.02532). Held nonmagnetic, in cells of other strains, its surface energy was a quarter higher, and its work to part about 0.1 J/m² higher on three oxides and 1.0 higher on one nitride. So its values needn't be real chromium's.", "The pair was screened for reactions by a potential with no spin, which can miss this metal's."], "caution": "Some of these results are doubtful; see the notes after them.", "work_of_adhesion_J_per_m2": 4.01, "work_to_part_J_per_m2": 4.01, "work_to_part_before_sides_relax_J_per_m2": 4.07, "work_to_part_by_PET_MAD_J_per_m2": 4.75, "given_back_as_sides_relax_J_per_m2": {"film": 0.03, "ceramic": 0.04}, "contact_angle_degrees": 61, "metal_surface_energy_J_per_m2": 2.71, "ceramic_surface_energy_mean_of_both_faces_J_per_m2": null, "first_layer_above_highest_ceramic_atom_angstrom": 2.43, "first_layer_to_nearest_ceramic_atom": {"Cr–Ti": {"least_angstrom": 2.59, "mean_angstrom": 2.73, "film_atoms": 12, "film_atoms_near_the_least": 12, "near_means_within_angstrom": 0.35}, "Cr–C": {"least_angstrom": 3.55, "mean_angstrom": 3.68, "film_atoms": 12, "film_atoms_near_the_least": 12, "near_means_within_angstrom": 0.35}, "Cr–Si": {"least_angstrom": 9.19, "mean_angstrom": 9.31, "film_atoms": 12, "film_atoms_near_the_least": 12, "near_means_within_angstrom": 0.35}}, "in_the_top_angstrom_of_a_cell_of_the_bare_face": "1 Ti", "area_angstrom2": 81.2, "film_principal_strains": [0.061, 0.0395], "angle_as_laid_between_film_shortest_in_plane_bond_and_face_shortest_repeat_degrees": 19.1, "k_mesh": [5, 2, 1], "crystals": ["Ti₃SiC₂ is indexed in P63/mmc, with a = 3.062 Å, c = 17.650 Å, as DFT relaxed it. It started from the Crystallography Open Database's entry 9009647, which PET-MAD relaxed first."], "structure_relaxed_by_PET_MAD": {"cell_angstrom": [[4.592, -2.651, 0.0], [7.654, 13.257, 0.0], [0.0, 0.0, 34.874]], "elements": ["Ti", "Ti", "Ti", "Ti", "Ti", "Ti", "Ti", "Ti", "Ti", "Ti", "C", "C", "C", "C", "C", "C", "C", "C", "C", "C", "Ti", "Ti", "Ti", "Ti", "Ti", "Ti", "Ti", "Ti", "Ti", "Ti", "C", "C", "C", "C", "C", "C", "C", "C", "C", "C", "Ti", "Ti", "Ti", "Ti", "Ti", "Ti", "Ti", "Ti", "Ti", "Ti", "Si", "Si", "Si", "Si", "Si", "Si", "Si", "Si", "Si", "Si", "Ti", "Ti", "Ti", "Ti", "Ti", "Ti", "Ti", "Ti", "Ti", "Ti", "C", "C", "C", "C", "C", "C", "C", "C", "C", "C", "Ti", "Ti", "Ti", "Ti", "Ti", "Ti", "Ti", "Ti", "Ti", "Ti", "C", "C", "C", "C", "C", "C", "C", "C", "C", "C", "Ti", "Ti", "Ti", "Ti", "Ti", "Ti", "Ti", "Ti", "Ti", "Ti", "Si", "Si", "Si", "Si", "Si", "Si", "Si", "Si", "Si", "Si", "Cr", "Cr", "Cr", "Cr", "Cr", "Cr", "Cr", "Cr", "Cr", "Cr", "Cr", "Cr", "Cr", "Cr", "Cr", "Cr", "Cr", "Cr", "Cr", "Cr", "Cr", "Cr", "Cr", "Cr", "Cr", "Cr", "Cr", "Cr", "Cr", "Cr", "Cr", "Cr", "Cr", "Cr", "Cr", "Cr", "Cr", "Cr", "Cr", "Cr", "Cr", "Cr", "Cr", "Cr", "Cr", "Cr", "Cr", "Cr"], "positions_angstrom": [[7.68, 6.126, 21.299], [6.11, 8.806, 21.322], [6.066, 3.529, 21.295], [4.607, 6.225, 21.328], [4.58, 0.852, 21.322], [3.049, 3.6, 21.282], [10.73, 11.528, 21.328], [1.557, 0.823, 21.299], [9.172, 8.903, 21.282], [7.597, 11.483, 21.295], [9.185, 7.082, 20.212], [7.629, 9.72, 20.175], [7.636, 4.398, 20.179], [6.139, 7.058, 20.178], [6.098, 1.766, 20.175], [4.574, 4.439, 20.169], [4.608, -0.897, 20.178], [3.062, 1.78, 20.212], [10.698, 9.741, 20.169], [9.166, 12.352, 20.179], [6.107, 10.603, 18.9], [9.174, 10.612, 18.9], [4.59, 7.955, 18.907], [7.652, 7.948, 18.906], [3.052, 5.309, 18.9], [6.115, 5.302, 18.898], [1.529, 2.646, 18.906], [4.576, 2.649, 18.9], [7.646, 13.256, 18.898], [3.059, 0.0, 18.907], [7.651, 6.184, 17.598], [6.116, 8.836, 17.601], [6.114, 3.535, 17.592], [4.585, 6.187, 17.597], [4.586, 0.882, 17.601], [3.054, 3.533, 17.593], [10.708, 11.49, 17.597], [1.528, 0.881, 17.598], [9.177, 8.836, 17.593], [7.644, 11.489, 17.592], [9.178, 7.07, 16.488], [7.647, 9.722, 16.487], [7.648, 4.42, 16.486], [6.118, 7.071, 16.491], [6.116, 1.768, 16.487], [4.584, 4.42, 16.484], [4.587, -0.883, 16.491], [3.055, 1.767, 16.488], [10.708, 9.723, 16.484], [9.179, 12.375, 16.486], [6.119, 10.602, 14.456], [9.18, 10.607, 14.456], [4.593, 7.953, 14.456], [7.646, 7.953, 14.457], [3.057, 5.304, 14.456], [6.12, 5.307, 14.456], [1.523, 2.651, 14.457], [4.588, 2.648, 14.456], [-0.003, 0.004, 14.456], [3.063, -0.001, 14.456], [9.185, 7.07, 12.421], [7.654, 9.722, 12.421], [7.654, 4.419, 12.421], [6.123, 7.07, 12.421], [6.123, 1.768, 12.421], [4.592, 4.419, 12.421], [4.592, -0.884, 12.421], [3.062, 1.768, 12.421], [10.715, 9.722, 12.421], [1.531, -0.884, 12.421], [7.654, 6.186, 11.312], [6.123, 8.838, 11.312], [6.123, 3.535, 11.312], [4.592, 6.186, 11.312], [4.592, 0.884, 11.312], [3.061, 3.535, 11.312], [10.715, 11.489, 11.312], [1.531, 0.884, 11.312], [9.184, 8.838, 11.312], [7.654, 11.489, 11.312], [6.123, 10.605, 10.032], [9.185, 10.605, 10.032], [4.592, 7.954, 10.032], [7.654, 7.954, 10.032], [3.062, 5.303, 10.032], [6.123, 5.303, 10.032], [1.531, 2.651, 10.032], [4.592, 2.651, 10.032], [0.0, -0.0, 10.032], [3.062, -0.0, 10.032], [9.184, 7.07, 8.748], [7.654, 9.721, 8.748], [7.654, 4.419, 8.748], [6.123, 7.07, 8.748], [6.123, 1.767, 8.748], [4.592, 4.419, 8.748], [4.592, -0.884, 8.748], [3.062, 1.767, 8.748], [10.715, 9.721, 8.748], [9.184, 12.373, 8.748], [7.654, 6.186, 7.644], [6.123, 8.838, 7.644], [6.123, 3.535, 7.644], [4.592, 6.186, 7.644], [4.592, 0.884, 7.644], [3.061, 3.535, 7.644], [10.715, 11.489, 7.644], [1.53, 0.884, 7.644], [9.184, 8.838, 7.644], [7.654, 11.489, 7.644], [10.714, 7.952, 5.5], [9.183, 10.604, 5.5], [9.183, 5.301, 5.5], [7.652, 7.952, 5.5], [7.652, 2.65, 5.5], [6.121, 5.301, 5.5], [6.122, -0.002, 5.5], [4.591, 2.65, 5.5], [12.244, 10.604, 5.5], [3.06, -0.002, 5.5], [7.462, 3.54, 23.568], [7.69, 0.254, 23.666], [11.618, 4.121, 23.644], [11.287, 10.201, 23.575], [11.493, 7.207, 23.612], [15.482, 10.572, 23.594], [9.756, 2.246, 23.575], [5.37, 1.904, 23.612], [9.359, 5.27, 23.594], [13.585, 8.842, 23.568], [9.221, 8.208, 23.666], [13.149, 12.076, 23.644], [9.542, 3.741, 25.434], [9.838, 0.713, 25.41], [9.309, 6.855, 25.424], [13.386, 10.403, 25.44], [13.661, 7.295, 25.422], [13.106, 13.518, 25.42], [7.538, 1.992, 25.422], [15.432, 12.158, 25.424], [7.263, 5.1, 25.44], [11.369, 8.667, 25.41], [11.575, 5.564, 25.42], [11.072, 11.696, 25.434], [7.386, 3.549, 27.292], [7.641, 0.456, 27.292], [11.723, 3.991, 27.292], [11.213, 10.178, 27.292], [11.468, 7.084, 27.292], [15.55, 10.62, 27.292], [9.682, 2.224, 27.292], [5.345, 1.782, 27.292], [9.427, 5.317, 27.292], [13.509, 8.852, 27.292], [9.172, 8.41, 27.292], [13.254, 11.945, 27.292], [9.555, 3.77, 29.374], [9.81, 0.677, 29.374], [9.3, 6.864, 29.374], [13.382, 10.399, 29.374], [13.637, 7.306, 29.374], [13.126, 13.492, 29.374], [7.514, 2.003, 29.374], [15.422, 12.166, 29.374], [7.258, 5.096, 29.374], [11.34, 8.631, 29.374], [11.596, 5.538, 29.374], [11.085, 11.724, 29.374]]}, "structure_relaxed_by_DFT": {"cell_angstrom": [[4.592, -2.651, 0.0], [7.654, 13.257, 0.0], [0.0, 0.0, 34.874]], "elements": ["Ti", "Ti", "Ti", "Ti", "Ti", "Ti", "Ti", "Ti", "Ti", "Ti", "C", "C", "C", "C", "C", "C", "C", "C", "C", "C", "Ti", "Ti", "Ti", "Ti", "Ti", "Ti", "Ti", "Ti", "Ti", "Ti", "C", "C", "C", "C", "C", "C", "C", "C", "C", "C", "Ti", "Ti", "Ti", "Ti", "Ti", "Ti", "Ti", "Ti", "Ti", "Ti", "Si", "Si", "Si", "Si", "Si", "Si", "Si", "Si", "Si", "Si", "Ti", "Ti", "Ti", "Ti", "Ti", "Ti", "Ti", "Ti", "Ti", "Ti", "C", "C", "C", "C", "C", "C", "C", "C", "C", "C", "Ti", "Ti", "Ti", "Ti", "Ti", "Ti", "Ti", "Ti", "Ti", "Ti", "C", "C", "C", "C", "C", "C", "C", "C", "C", "C", "Ti", "Ti", "Ti", "Ti", "Ti", "Ti", "Ti", "Ti", "Ti", "Ti", "Si", "Si", "Si", "Si", "Si", "Si", "Si", "Si", "Si", "Si", "Cr", "Cr", "Cr", "Cr", "Cr", "Cr", "Cr", "Cr", "Cr", "Cr", "Cr", "Cr", "Cr", "Cr", "Cr", "Cr", "Cr", "Cr", "Cr", "Cr", "Cr", "Cr", "Cr", "Cr", "Cr", "Cr", "Cr", "Cr", "Cr", "Cr", "Cr", "Cr", "Cr", "Cr", "Cr", "Cr", "Cr", "Cr", "Cr", "Cr", "Cr", "Cr", "Cr", "Cr", "Cr", "Cr", "Cr", "Cr"], "positions_angstrom": [[7.7, 6.164, 21.232], [6.12, 8.817, 21.24], [6.116, 3.538, 21.228], [4.617, 6.233, 21.249], [4.589, 0.863, 21.24], [3.07, 3.586, 21.219], [10.74, 11.536, 21.249], [1.576, 0.862, 21.232], [9.193, 8.889, 21.219], [7.646, 11.492, 21.228], [9.202, 7.086, 20.165], [7.653, 9.731, 20.154], [7.662, 4.418, 20.153], [6.151, 7.07, 20.15], [6.123, 1.776, 20.154], [4.604, 4.443, 20.16], [4.621, -0.884, 20.15], [3.079, 1.784, 20.165], [10.727, 9.746, 20.16], [9.192, 12.373, 20.153], [6.13, 10.612, 18.855], [9.195, 10.619, 18.853], [4.605, 7.962, 18.848], [7.667, 7.96, 18.858], [3.072, 5.316, 18.853], [6.136, 5.313, 18.855], [1.544, 2.658, 18.858], [4.599, 2.658, 18.855], [7.667, 13.267, 18.855], [3.074, 0.008, 18.848], [7.667, 6.193, 17.582], [6.132, 8.846, 17.585], [6.131, 3.543, 17.582], [4.602, 6.194, 17.585], [4.602, 0.892, 17.585], [3.07, 3.543, 17.581], [10.724, 11.497, 17.585], [1.544, 0.89, 17.582], [9.193, 8.846, 17.581], [7.662, 11.497, 17.582], [9.193, 7.077, 16.477], [7.663, 9.728, 16.477], [7.663, 4.426, 16.474], [6.133, 7.077, 16.477], [6.132, 1.774, 16.477], [4.602, 4.426, 16.477], [4.602, -0.877, 16.477], [3.07, 1.774, 16.477], [10.725, 9.729, 16.477], [9.194, 12.38, 16.474], [6.126, 10.61, 14.444], [9.188, 10.61, 14.443], [4.598, 7.956, 14.443], [7.658, 7.957, 14.444], [3.065, 5.307, 14.443], [6.127, 5.309, 14.443], [1.535, 2.654, 14.443], [4.595, 2.656, 14.444], [0.004, 0.006, 14.443], [3.068, 0.002, 14.443], [9.185, 7.07, 12.421], [7.654, 9.722, 12.421], [7.654, 4.419, 12.421], [6.123, 7.07, 12.421], [6.123, 1.768, 12.421], [4.592, 4.419, 12.421], [4.592, -0.884, 12.421], [3.062, 1.768, 12.421], [10.715, 9.722, 12.421], [1.531, -0.884, 12.421], [7.654, 6.186, 11.312], [6.123, 8.838, 11.312], [6.123, 3.535, 11.312], [4.592, 6.186, 11.312], [4.592, 0.884, 11.312], [3.061, 3.535, 11.312], [10.715, 11.489, 11.312], [1.531, 0.884, 11.312], [9.184, 8.838, 11.312], [7.654, 11.489, 11.312], [6.123, 10.605, 10.032], [9.185, 10.605, 10.032], [4.592, 7.954, 10.032], [7.654, 7.954, 10.032], [3.062, 5.303, 10.032], [6.123, 5.303, 10.032], [1.531, 2.651, 10.032], [4.592, 2.651, 10.032], [0.0, -0.0, 10.032], [3.062, -0.0, 10.032], [9.184, 7.07, 8.748], [7.654, 9.721, 8.748], [7.654, 4.419, 8.748], [6.123, 7.07, 8.748], [6.123, 1.767, 8.748], [4.592, 4.419, 8.748], [4.592, -0.884, 8.748], [3.062, 1.767, 8.748], [10.715, 9.721, 8.748], [9.184, 12.373, 8.748], [7.654, 6.186, 7.644], [6.123, 8.838, 7.644], [6.123, 3.535, 7.644], [4.592, 6.186, 7.644], [4.592, 0.884, 7.644], [3.061, 3.535, 7.644], [10.715, 11.489, 7.644], [1.53, 0.884, 7.644], [9.184, 8.838, 7.644], [7.654, 11.489, 7.644], [10.714, 7.952, 5.5], [9.183, 10.604, 5.5], [9.183, 5.301, 5.5], [7.652, 7.952, 5.5], [7.652, 2.65, 5.5], [6.121, 5.301, 5.5], [6.122, -0.002, 5.5], [4.591, 2.65, 5.5], [12.244, 10.604, 5.5], [3.06, -0.002, 5.5], [7.388, 3.486, 23.649], [7.601, 0.341, 23.736], [11.604, 4.0, 23.711], [11.186, 10.11, 23.661], [11.467, 7.083, 23.687], [15.465, 10.59, 23.633], [9.655, 2.156, 23.661], [5.344, 1.78, 23.687], [9.342, 5.287, 23.633], [13.51, 8.789, 23.649], [9.131, 8.295, 23.736], [13.135, 11.954, 23.711], [9.504, 3.732, 25.749], [9.777, 0.638, 25.751], [9.252, 6.811, 25.752], [13.333, 10.358, 25.742], [13.608, 7.264, 25.746], [13.076, 13.462, 25.754], [7.485, 1.961, 25.746], [15.375, 12.114, 25.752], [7.21, 5.055, 25.742], [11.308, 8.592, 25.751], [11.546, 5.508, 25.754], [11.035, 11.686, 25.749], [7.345, 3.511, 27.798], [7.6, 0.418, 27.798], [11.682, 3.953, 27.798], [11.172, 10.139, 27.798], [11.427, 7.046, 27.798], [15.509, 10.581, 27.798], [9.642, 2.185, 27.798], [5.304, 1.743, 27.798], [9.386, 5.278, 27.798], [13.468, 8.814, 27.798], [9.131, 8.372, 27.798], [13.213, 11.907, 27.798], [9.514, 3.732, 29.88], [9.769, 0.638, 29.88], [9.259, 6.825, 29.88], [13.341, 10.36, 29.88], [13.596, 7.267, 29.88], [13.086, 13.453, 29.88], [7.473, 1.964, 29.88], [15.382, 12.128, 29.88], [7.218, 5.057, 29.88], [11.3, 8.592, 29.88], [11.555, 5.499, 29.88], [11.045, 11.686, 29.88]]}, "notes_on_the_results": {"warnings": ["Some of the ceramic's atoms have moments in the joined cell, so its bare slab was relaxed with spin too, from those moments. That lowered it by 0.33 J/m², with moments that ended at up to 0.44 μB. The work to part allows for this, though only roughly, since the two cells' moments needn't be arranged alike. The ceramic's surface energy doesn't.", "To fit the cell, the film's area is enlarged by over 5%. The metal's surface energy is that strained film's. The comparison with measurements used unstrained ones, so it doesn't test this one.", "The work to part, the contact angle and any cap on the work of adhesion are the strained film's too. A thick film or a drop would shed the strain, and its values would need a less strained cell.", "By PET-MAD's energies of known phases, these two would react, by 0.03 eV an atom. This is their contact before any new phase has grown."], "why_null": "Values of ceramic_surface_energy_mean_of_both_faces_J_per_m2 that aren't known to be sound are left out."}, "run_times": ["search of a film's placings with PET-MAD (168 atoms): 64 s on 16 vCPUs (Intel Xeon).", "r²SCAN+rVV10 relaxation of a slab in our DFT code, 3 runs (120 to 168 atoms): 402 to 1,546 s each on 60 vCPUs (Intel Xeon).", "r²SCAN+rVV10 relaxation of a slab in our DFT code, 5 runs (48 to 120 atoms): 46 to 256 s each on 16 vCPUs (AMD EPYC, Intel Xeon).", "r²SCAN+rVV10 relaxation of a metal's crystal and slab in our DFT code, 2 runs (16 atoms): 45 to 70 s each on 16 vCPUs (AMD EPYC)."]}